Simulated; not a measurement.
{"formula": "Li3AgPu2Se6", "space_group": "C2/m", "property": "magnetic ordering temperature, exchange couplings and magnons", "method": {"name": "r²SCAN fit to collinear orders' energies, with a classical Monte Carlo", "program": "The DFT code and UppASD 6.0.2", "known_error": "Our tests had too few crystals with such spins to give its error."}, "notes": ["These values belong to the calculated collinear order, which may well not be the real one, and another order would have others.", "The couplings are from the energies of collinear orders, with the relaxed crystal held. 19 runs were made, in cells of up to 24 atoms. The k-meshes have 40 to 80 points.", "The Curie–Weiss temperature is much rougher than an ordering temperature, and can have the wrong sign where couplings compete.", "With the same couplings, quantum spins S would have mean-field and Curie–Weiss temperatures (S + 1)/S times as large as these classical ones.", "The remaining notes are on the crystal's structure and ground state.", "A partly filled 5f shell has several states in r²SCAN, and a calculation can end in one that is up to 0.1 eV per atom above the lowest, with another gap and another ranking of the magnetic orders.", "r²SCAN puts the filled 5f levels of plutonium too high and the empty ones too low, so the real gap may be much wider than r²SCAN's.", "r²SCAN can choose the wrong magnetic order, or give one to a crystal that really has none."], "caution": "Some of these results are doubtful; see the notes after them.", "structure": {"cell": {"a": 6.962, "b": 12.21, "c": 6.872, "beta": 110.17}, "sites": [["Li", "2a", 0, 0, 0], ["Li", "4g", 0, 0.3362, 0], ["Ag", "2d", 0, 0.5, 0.5], ["Pu", "4h", 0, 0.1659, 0.5], ["Se", "4i", 0.241, 0, 0.7592], ["Se", "8j", 0.2459, 0.1713, 0.249]], "relaxed_in": "r²SCAN", "starting_structure": "a calculated one from the Alexandria database"}, "values": {"neel_temperature_K": null}, "ground_state": {"method": "r²SCAN", "program": "dft", "energy_above_hull_meV_per_atom": 26, "magnetic_order": "antiferromagnetic"}, "notes_on_the_results": {"notes": ["Because of the f moments of Pu, none of the figures below is given as a value.", "They are fitted to E = −Σ J e·e over pairs of unit vectors, so a positive J favours parallel spins. There are 9 couplings, out to 8.1 Å, which take in those of longer bonds. Of the couplings, 4 are too small to tell from none, and taken as none. The fit misses the energies by 1.9 meV per spin, where those energies span 170 meV per spin. So large a misfit could hide weak couplings that matter, so the results are rough. The spins are Pu 4.0 μB, by the orders' net moments. Spin–orbit coupling is left out, and the functional describes the f moments of Pu badly, so what follows may be far from the truth.", "The chief couplings in meV, each with the first atom's number of such neighbours: Pu–Pu +49.2 (2 at 4.04 Å), +38.4 (1 at 4.04 Å), −15.9 (2 at 6.96 Å), −15.2 (4 at 7.03 Å), +13.6 (2 at 8.05 Å).", "All of one atom's couplings add up to: Pu +71.4 meV.", "Cooled in UppASD, the model ends in a spiral or canted state, 7.8 meV per spin below this order. That gain is 17.9% of the cooled state's energy. In that state the Pu–Pu pairs at 4.04 Å that are parallel in this order have a mean cosine of +0.66, and the Pu–Pu pairs at 7.03 Å that are parallel in this order have a mean cosine of −0.22.", "In a classical Monte Carlo (UppASD) the cooled state orders at 59 K, against 335 K in mean field. That state isn't the collinear order that was calculated. In one direction its order has next to no stiffness, since its layers or chains are hardly coupled or since couplings cancel, and a lone layer or chain of such spins never quite orders. So the Monte Carlo's figure is only an estimate: the temperature at which the order spreads across the finite sample that was simulated, or across one of its layers. Whether and where the real crystal orders would depend on its anisotropy and on quantum fluctuations, which are left out. The Curie–Weiss temperature is +276 K for these classical spins.", "The remaining notes are on the crystal's structure and ground state.", "The ground state's moments on plutonium are the spins alone, without the orbital moments that spin–orbit coupling brings. The real moments on plutonium, and their order, may be quite different, or they may vanish.", "The ground state's band edges weren't searched for again with spin–orbit coupling, so its gap with that may be too wide."]}, "run_times": {"this_property": ["r²SCAN single point, 17 runs (24 atoms, 40 k-points, spin-polarised): 49 s to 21 min each on 16 vCPUs (Intel Xeon), summing to 90 min.", "r²SCAN single point, 2 runs (12 atoms, 80 k-points, spin-polarised): 1.9 to 3.4 min each on 4 vCPUs (Intel Xeon).", "UppASD, classical Heisenberg Monte Carlo temperature scan with the model's ground state (4 spins and 22 couplings per cell, supercells of some thousands of spins): 2.2 min on 16 vCPUs (AMD EPYC).", "Together these used 25 vCPU-hours."]}}